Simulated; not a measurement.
{"formula": "TiS", "space_group": "P6_3/mmc", "property": "surface energy and work function", "of": {"face": "(0 0 0 1)", "termination": "half a plane of S, with Ti at 1.61 Å beneath it as cut"}, "method": {"name": "r²SCAN on a slab", "program": "dft", "known_error": "In our r²SCAN tests, work functions were 0.2 eV too low on average and up to 0.7 (37 faces of 16 crystals), and five elements' mean surface energies within 21% of measurement; compounds' are untested."}, "notes": ["The surface stress is rough: in our test on one face of a metal, it went from 0.8 to 1.9 N/m with the mesh and the thickness.", "The cut leaves half of one plane on each side, and a face that ends in a whole plane can have very different values.", "The cut breaks 32.5 Ti–S (2.48 Å) and 10.8 Ti–Ti (3.21 Å) bonds per nm², for the two new faces together.", "The slab is bare and stoichiometric. A learned potential (PET-OMat) chose its cut and starting positions, from which r²SCAN relaxed it. A reconstruction may have been missed, and no other thickness was tried.", "The remaining notes are on the crystal's structure and ground state.", "A real form can lie above another if it is made at high pressure or temperature. DFT can also misrank two forms, as r²SCAN puts rutile above anatase, and hcp Co above bcc."], "structure": {"cell": {"a": 3.266, "c": 6.418}, "sites": [["Ti", "2a", 0, 0, 0], ["S", "2c", "1/3", "2/3", 0.25]], "relaxed_in": "r²SCAN", "starting_structure": "a measured one from the Crystallography Open Database", "slab": {"atoms": 16, "thickness_A": 12.8, "surface_cell": {"a": 3.27, "b": 5.66, "gamma": 90.0}}}, "values": {"surface_energy_J_per_m2": 1.65, "work_function_eV": 4.98, "tensile_surface_stress_averaged_over_directions_N_per_m": 0.9, "outer_atoms_move_out_from_slab_middle_A": {"S": -0.11}}, "ground_state": {"method": "r²SCAN", "program": "dft", "energy_above_hull_meV_per_atom": 65, "magnetic_order": "none"}, "notes_on_the_results": {"notes": ["The remaining notes are on the crystal's structure and ground state.", "The crystal lies 65 meV per atom above another structure of this formula, one from the Materials Project in space group P-6m2."]}, "run_times": {"this_property": ["The learned potential PET-OMat, first guess at the structure, which DFT may not use (4 atoms): 10 s on 4 vCPUs (AMD EPYC).", "The learned potential PET-OMat, screening and relaxations of candidate slabs, 3 runs (at most 112 atoms): from 20 s (1 face) to 1.8 min (13 faces) on 16 vCPUs (AMD EPYC), summing to 2.7 min.", "r²SCAN relaxation in a fixed cell, 4 runs (cell with vacuum): from 23 s (24 atoms, 72 k-points, 5 steps) to 74 s (24 atoms, 60 k-points, 6 steps) on 16 vCPUs (AMD EPYC), summing to 3.0 min.", "r²SCAN single point, 6 runs: from 12 s (8 atoms, 1,870 k-points) to 89 s (24 atoms, 136 k-points, cell with vacuum) on 16 vCPUs (AMD EPYC), summing to 4.2 min.", "r²SCAN single point, 2 runs (4 atoms): 30 s (3,519 k-points) and 48 s (3,536 k-points) on 4 vCPUs (AMD EPYC).", "Together these used 2.8 vCPU-hours.", "These runs were for 4 cuts of its faces together."]}}